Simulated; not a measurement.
{"material": "amorphous Ga₀.₉Be₀.₁O₁.₄₅ on GaN", "family": "amorphous insulators on GaN and silicon carbide", "design": {"channel": "GaN", "host": "Ga", "guest": "Be", "share": 0.1, "nitrogen": 0}, "what": "one cell of amorphous Ga₀.₉Be₀.₁O₁.₄₅", "formula": "Be5Ga46O74", "method": "Quenched from the melt with the learned potential PET-MAD, which also gave the vibrations, and relaxed with its cell in r²SCAN (our DFT code). The gap with vibrations is from one snapshot, so its difference from the gap at rest is noisy. A gap is at Γ. It passes over one filled level for every 20 anions, and up to as many empty ones that are spread over fewer than ten atoms. The optical permittivity is from r²SCAN in VASP.", "check_against_measurements": {"summary": "Barriers for holes were compared with 18 photoemission values from three groups, mostly of simple oxides on GaN. A change of insulator within one group's values was 0.63 eV off, against 1.03 eV for predicting no change, but among the metal oxides alone it was hardly better than predicting no change. Barriers for electrons failed the same check (1.6 eV off, no better than no change), and oxynitrides, the interface's own dipole and the other properties are unchecked.", "properties": {"barrier for holes": {"bar": "missed, with an error in a change of 0.63 eV, where 0.5 was allowed and predicting no change gives 1.03", "least_change_taken_as_resolved": "0.65 eV"}}, "failed": {"barrier for electrons": "an error in a change of 1.63 eV, against a bar of 0.50 and 1.60 for predicting no change"}}, "known_limit": "Against 12 measured cases on GaN and SiC, ten of this method's conduction edges were within about 0.8 eV, as often high as low. MgO's was about 3 eV too low, and that of an oxide of Al and Ti 1.5 eV too high. So a change in the barrier for electrons between insulators was no better than predicting none.", "caveats": ["By our own rule, a cell is partly crystallised if its cations' strongest Bragg peak is over half a perfect crystal's. Glassy ones have 0.15 to 0.4 of it, and some lie between.", "The hybrid's gaps of these glasses can miss those of real films by about 2 eV either way. Silica's is 9.9 eV against a measured 8.9 (Afanas'ev and Stesmans, 2000), and MgO's barriers on GaN are 2.3 eV for holes and 0.1 for electrons, against a measured 1.2 and 2.8 (Supardan and colleagues, 2019)."], "quench_ps": 14.4, "partly_crystallised": false, "density_g_cm3": 4.744, "optical_permittivity_zz": 3.318, "gap_ev": {"r2scan": 2.568, "hse06": 3.721, "dielectric_dependent_pbe0": 4.973, "dielectric_dependent_pbe0_with_vibrations": 4.87}, "cations": {"Be": {"anions_around": 3.4, "median_bond_angstrom": 1.569}, "Ga": {"anions_around": 4.391, "median_bond_angstrom": 1.883}}, "largest_force_left_ev_angstrom": 0.063, "structure_from_learned_potential": {"lattice_angstrom": [[11.573, 0.0, 0.0], [0.0, 11.573, 0.0], [0.0, 0.0, 11.573]], "sites_fractional": [["Ga", 0.6612, 0.7515, 0.3215], ["O", 0.1594, 0.1766, 0.0496], ["O", 0.7816, 0.5241, 0.8518], ["O", 0.9853, 0.6707, 0.9243], ["O", 0.1684, 0.8542, 0.0026], ["O", 0.0144, 0.0154, 0.9758], ["O", 0.3269, 0.2247, 0.2027], ["Ga", 0.1407, 0.4565, 0.0269], ["O", 0.996, 0.7078, 0.5201], ["Ga", 0.7755, 0.0163, 0.4064], ["O", 0.2547, 0.6896, 0.8931], ["O", 0.1884, 0.2279, 0.7977], ["O", 0.8953, 0.8781, 0.8024], ["O", 0.5589, 0.7592, 0.2062], ["Ga", 0.5223, 0.2795, 0.9233], ["O", 0.1285, 0.4901, 0.8467], ["Ga", 0.9735, 0.0195, 0.8273], ["Ga", 0.4881, 0.612, 0.7503], ["Ga", 0.3577, 0.369, 0.1404], ["Ga", 0.8073, 0.5045, 0.2831], ["O", 0.9845, 0.419, 0.005], ["Ga", 0.1468, 0.7259, 0.4515], ["Ga", 0.0355, 0.9577, 0.3225], ["Ga", 0.48, 0.6385, 0.1317], ["Ga", 0.8971, 0.3198, 0.0973], ["Ga", 0.337, 0.5231, 0.3596], ["Ga", 0.1453, 0.2307, 0.2058], ["O", 0.5996, 0.5497, 0.0763], ["O", 0.0755, 0.029, 0.1878], ["Ga", 0.2246, 0.1096, 0.6916], ["Ga", 0.4759, 0.8993, 0.7136], ["Ga", 0.4007, 0.1174, 0.2913], ["O", 0.6059, 0.1422, 0.9258], ["O", 0.5414, 0.6692, 0.8828], ["Ga", 0.1247, 0.7035, 0.9949], ["Ga", 0.2243, 0.6005, 0.7675], ["Be", 0.9591, 0.3304, 0.3475], ["O", 0.5252, 0.9285, 0.5623], ["O", 0.9501, 0.5737, 0.2487], ["O", 0.2023, 0.3961, 0.6197], ["Ga", 0.8671, 0.2578, 0.7007], ["O", 0.1957, 0.5954, 0.3602], ["Ga", 0.4116, 0.0323, 0.5111], ["O", 0.7775, 0.4198, 0.1416], ["Ga", 0.1094, 0.3594, 0.7423], ["O", 0.3044, 0.03, 0.3916], ["Be", 0.1924, 0.095, 0.4363], ["O", 0.6032, 0.5446, 0.6582], ["O", 0.4362, 0.7444, 0.6737], ["O", 0.8533, 0.9868, 0.5663], ["Ga", 0.9132, 0.0102, 0.1118], ["Ga", 0.4666, 0.8882, 0.1567], ["O", 0.2882, 0.7919, 0.4636], ["Ga", 0.0963, 0.5044, 0.274], ["Be", 0.3328, 0.4143, 0.6579], ["O", 0.3312, 0.9891, 0.0551], ["O", 0.8221, 0.7401, 0.3396], ["O", 0.5522, 0.9327, 0.0261], ["O", 0.0684, 0.801, 0.3188], ["Ga", 0.2545, 0.2373, 0.9422], ["O", 0.4759, 0.1629, 0.4352], ["O", 0.5723, 0.7254, 0.4621], ["Ga", 0.7837, 0.5195, 0.6812], ["Ga", 0.6117, 0.5561, 0.4802], ["O", 0.0847, 0.0055, 0.4622], ["O", 0.3199, 0.3705, 0.4064], ["O", 0.6658, 0.5703, 0.3184], ["O", 0.7425, 0.1587, 0.4496], ["Ga", 0.8408, 0.7122, 0.4988], ["Be", 0.0263, 0.6396, 0.6323], ["O", 0.5635, 0.3927, 0.8309], ["O", 0.7358, 0.7942, 0.5896], ["O", 0.8469, 0.1262, 0.801], ["O", 0.5875, 0.3205, 0.2822], ["O", 0.1556, 0.6538, 0.6408], ["Ga", 0.3219, 0.8256, 0.9562], ["O", 0.4018, 0.5153, 0.2104], ["O", 0.2147, 0.1744, 0.55], ["Ga", 0.4148, 0.7226, 0.5157], ["O", 0.9845, 0.2823, 0.2232], ["Ga", 0.9493, 0.5141, 0.8627], ["O", 0.7879, 0.9649, 0.9926], ["O", 0.742, 0.7395, 0.9662], ["Ga", 0.4549, 0.0393, 0.9558], ["O", 0.9591, 0.3578, 0.7842], ["O", 0.4976, 0.0075, 0.2465], ["O", 0.4048, 0.917, 0.8546], ["Ga", 0.6966, 0.2919, 0.3919], ["O", 0.9338, 0.8284, 0.1073], ["Ga", 0.759, 0.1152, 0.9405], ["O", 0.9705, 0.2213, 0.5887], ["O", 0.1456, 0.1966, 0.3583], ["Ga", 0.6602, 0.8711, 0.9345], ["O", 0.845, 0.1721, 0.0625], ["O", 0.4348, 0.5649, 0.4755], ["Ga", 0.6694, 0.595, 0.9374], ["O", 0.7475, 0.3567, 0.6702], ["O", 0.6723, 0.9008, 0.3939], ["O", 0.9359, 0.5743, 0.7036], ["O", 0.3837, 0.7594, 0.0894], ["O", 0.0577, 0.4055, 0.4018], ["O", 0.2837, 0.386, 0.9919], ["O", 0.3578, 0.5202, 0.7345], ["O", 0.1801, 0.3955, 0.1851], ["Ga", 0.4539, 0.3132, 0.4717], ["Ga", 0.1741, 0.3155, 0.4725], ["O", 0.3576, 0.0268, 0.6631], ["Ga", 0.5841, 0.3788, 0.6749], ["Ga", 0.6169, 0.4065, 0.1556], ["O", 0.4328, 0.3299, 0.6315], ["Be", 0.6249, 0.8471, 0.5099], ["O", 0.881, 0.9948, 0.2833], ["O", 0.5998, 0.3844, 0.4953], ["O", 0.6407, 0.9146, 0.7793], ["Ga", 0.1643, 0.0076, 0.0558], ["O", 0.1415, 0.5955, 0.1056], ["O", 0.0797, 0.0307, 0.7097], ["Ga", 0.7807, 0.9059, 0.6904], ["Ga", 0.9916, 0.0674, 0.5733], ["Ga", 0.89, 0.7973, 0.9517], ["O", 0.5025, 0.3351, 0.0697], ["O", 0.8334, 0.3742, 0.3703], ["Ga", 0.9468, 0.7362, 0.2369], ["O", 0.3953, 0.1787, 0.9039], ["O", 0.7747, 0.5687, 0.5246]]}, "structure_after_r2scan": {"lattice_angstrom": [[11.542, 0.196, 0.146], [0.196, 11.607, 0.137], [0.146, 0.137, 11.596]], "sites_fractional": [["Ga", 0.6571, 0.7563, 0.3231], ["O", 0.1603, 0.176, 0.0517], ["O", 0.776, 0.5294, 0.8543], ["O", 0.9838, 0.6703, 0.9202], ["O", 0.1798, 0.8523, 0.9954], ["O", 0.0192, 0.014, 0.9729], ["O", 0.3334, 0.2268, 0.1997], ["Ga", 0.1403, 0.4614, 0.0248], ["O", 0.9907, 0.7078, 0.5187], ["Ga", 0.7734, 0.0137, 0.4064], ["O", 0.2499, 0.6766, 0.8899], ["O", 0.189, 0.2232, 0.8001], ["O", 0.8919, 0.8791, 0.8043], ["O", 0.5498, 0.762, 0.2143], ["Ga", 0.5262, 0.2806, 0.9238], ["O", 0.126, 0.487, 0.8427], ["Ga", 0.9754, 0.0141, 0.8264], ["Ga", 0.4822, 0.6034, 0.7522], ["Ga", 0.3592, 0.373, 0.1382], ["Ga", 0.8075, 0.5055, 0.2815], ["O", 0.9855, 0.4213, 0.0051], ["Ga", 0.1445, 0.7218, 0.4535], ["Ga", 0.0339, 0.9538, 0.3229], ["Ga", 0.4822, 0.6405, 0.141], ["Ga", 0.9036, 0.3196, 0.1008], ["Ga", 0.3391, 0.5243, 0.3619], ["Ga", 0.1541, 0.2339, 0.2042], ["O", 0.6047, 0.5559, 0.0805], ["O", 0.0723, 0.0202, 0.1848], ["Ga", 0.2207, 0.1065, 0.6923], ["Ga", 0.4741, 0.8966, 0.7167], ["Ga", 0.4038, 0.1166, 0.2919], ["O", 0.6237, 0.1562, 0.9184], ["O", 0.5257, 0.6646, 0.8836], ["Ga", 0.1175, 0.7102, 0.9941], ["Ga", 0.2184, 0.5967, 0.7622], ["Be", 0.964, 0.3308, 0.3494], ["O", 0.5281, 0.9292, 0.5674], ["O", 0.9504, 0.5727, 0.248], ["O", 0.2032, 0.3921, 0.618], ["Ga", 0.871, 0.26, 0.7013], ["O", 0.194, 0.5932, 0.3611], ["Ga", 0.4152, 0.0355, 0.5146], ["O", 0.7799, 0.4182, 0.1448], ["Ga", 0.111, 0.3578, 0.7434], ["O", 0.3104, 0.028, 0.3968], ["Be", 0.1936, 0.0922, 0.4356], ["O", 0.6008, 0.5439, 0.6564], ["O", 0.4317, 0.7438, 0.6765], ["O", 0.8533, 0.9846, 0.5659], ["Ga", 0.9173, 0.0102, 0.112], ["Ga", 0.4573, 0.8918, 0.1566], ["O", 0.2845, 0.7862, 0.4613], ["Ga", 0.0984, 0.5052, 0.2757], ["Be", 0.3332, 0.4107, 0.6524], ["O", 0.327, 0.9949, 0.0752], ["O", 0.819, 0.7393, 0.3372], ["O", 0.5465, 0.942, 0.0255], ["O", 0.0665, 0.797, 0.3185], ["Ga", 0.2549, 0.2389, 0.9426], ["O", 0.4772, 0.1621, 0.4329], ["O", 0.5723, 0.7274, 0.4675], ["Ga", 0.7796, 0.5204, 0.6833], ["Ga", 0.6132, 0.5561, 0.4806], ["O", 0.084, 0.0061, 0.4571], ["O", 0.3242, 0.3715, 0.4073], ["O", 0.6659, 0.5741, 0.3198], ["O", 0.7415, 0.1569, 0.4457], ["Ga", 0.8366, 0.7095, 0.496], ["Be", 0.02, 0.6406, 0.6314], ["O", 0.5465, 0.3973, 0.8257], ["O", 0.7353, 0.7929, 0.5931], ["O", 0.8564, 0.1291, 0.8024], ["O", 0.5889, 0.3261, 0.2855], ["O", 0.1493, 0.6554, 0.6377], ["Ga", 0.3294, 0.7973, 0.9456], ["O", 0.4016, 0.5158, 0.2108], ["O", 0.2111, 0.1698, 0.5495], ["Ga", 0.4129, 0.722, 0.5187], ["O", 0.9909, 0.2835, 0.2257], ["Ga", 0.9459, 0.514, 0.8618], ["O", 0.7909, 0.973, 0.9968], ["O", 0.7325, 0.7498, 0.9645], ["Ga", 0.4334, 0.0323, 0.9589], ["O", 0.9591, 0.3576, 0.7831], ["O", 0.5, 0.0033, 0.247], ["O", 0.397, 0.9116, 0.8584], ["Ga", 0.7026, 0.2941, 0.3903], ["O", 0.938, 0.8217, 0.102], ["Ga", 0.7717, 0.1278, 0.9441], ["O", 0.9666, 0.2192, 0.5825], ["O", 0.1544, 0.1966, 0.3559], ["Ga", 0.6647, 0.8942, 0.936], ["O", 0.8547, 0.1741, 0.0668], ["O", 0.4371, 0.5664, 0.4725], ["Ga", 0.6633, 0.6075, 0.9377], ["O", 0.7474, 0.359, 0.6776], ["O", 0.6717, 0.901, 0.3974], ["O", 0.9309, 0.5751, 0.7039], ["O", 0.3865, 0.7586, 0.0873], ["O", 0.0598, 0.4038, 0.4022], ["O", 0.284, 0.3857, 0.9893], ["O", 0.3537, 0.5184, 0.7235], ["O", 0.1832, 0.3986, 0.1835], ["Ga", 0.4625, 0.3132, 0.4667], ["Ga", 0.1784, 0.313, 0.4712], ["O", 0.3587, 0.0268, 0.6675], ["Ga", 0.5831, 0.3772, 0.6732], ["Ga", 0.6188, 0.4079, 0.1541], ["O", 0.4359, 0.3265, 0.6267], ["Be", 0.6257, 0.8455, 0.5147], ["O", 0.8789, 0.9892, 0.2823], ["O", 0.6052, 0.384, 0.4961], ["O", 0.6389, 0.9186, 0.7792], ["Ga", 0.165, 0.003, 0.0548], ["O", 0.1381, 0.5983, 0.1027], ["O", 0.0802, 0.026, 0.7059], ["Ga", 0.7798, 0.9043, 0.6892], ["Ga", 0.9896, 0.0652, 0.5713], ["Ga", 0.8841, 0.7942, 0.9518], ["O", 0.507, 0.3422, 0.0681], ["O", 0.8367, 0.3752, 0.3714], ["Ga", 0.9479, 0.7353, 0.2373], ["O", 0.4004, 0.1787, 0.9098], ["O", 0.7751, 0.5672, 0.5249]]}, "run_times": ["r²SCAN and HSE06 on the channel's crystal in our DFT code (4 atoms): 11 s on 16 vCPUs (Intel Xeon).", "melt, quench and vibrations of the glass with PET-MAD, 6 runs (125 atoms): 1,600 to 3,230 s each on 4 vCPUs (AMD EPYC, Intel Xeon).", "r²SCAN relaxation of the glass in our DFT code, 6 runs (125 atoms): 247 to 411 s each on 16 vCPUs (AMD EPYC, Intel Xeon).", "levels of the glass in our DFT code, once with HSE06 and twice with dielectric-dependent PBE0, 6 runs (125 atoms): 577 to 704 s each on 16 vCPUs (AMD EPYC, Intel Xeon).", "melt and quench of the insulator on the channel with PET-MAD, 10 runs (307 atoms): 766 to 1,980 s each on 16 vCPUs (AMD EPYC, Intel Xeon).", "r²SCAN relaxation of the stack in our DFT code, 10 runs (397 atoms): 268 to 1,470 s each on 16 vCPUs (AMD EPYC, Intel Xeon)."]}